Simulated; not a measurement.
{"formula": "Rh3Te4", "space_group": "C2/m", "property": "surface energy and work function", "of": {"face": "(0 0 1)", "terminations": ["Te, with Rh at 0.13 Å beneath it as cut", "Rh, with Te at 1.03 Å beneath it as cut"]}, "method": {"name": "r²SCAN on a slab", "program": "dft", "known_error": "In our r²SCAN tests, work functions were 0.2 eV too low on average and up to 0.7 (37 faces of 16 crystals), and five elements' mean surface energies within 21% of measurement; compounds' are untested."}, "notes": ["The surface stress is rough: in our test on one face of a metal, it went from 0.8 to 1.9 N/m with the mesh and the thickness.", "The cut breaks 15.4 Rh–Te (2.69 to 2.78 Å) and 3.9 Rh–Rh (3.03 Å) bonds per nm², for the two new faces together.", "The slab's two sides differ, so its energy and stress are their means, and any pair of numbers is in the order of the terminations.", "The slab is bare and stoichiometric. A learned potential (PET-OMat) chose its cut and starting positions, from which r²SCAN relaxed it, with its middle held. A reconstruction may have been missed, and no other thickness was tried.", "The values leave out spin–orbit coupling."], "structure": {"cell": {"a": 13.037, "b": 3.973, "c": 6.873, "beta": 119.13}, "sites": [["Rh", "2a", 0, 0, 0], ["Rh", "4i", 0.2648, 0, 0.2817], ["Te", "4i", 0.1217, 0, 0.4532], ["Te", "4i", 0.3661, 0, 0.021]], "relaxed_in": "r²SCAN", "starting_structure": "a calculated one from the Materials Project", "slab": {"atoms": 21, "thickness_A": 18.0, "surface_cell": {"a": 3.97, "b": 6.81, "gamma": 106.9}}}, "values": {"mean_surface_energy_J_per_m2": 0.75, "work_function_eV": [5.14, 4.25], "mean_tensile_surface_stress_averaged_over_directions_N_per_m": 1.2, "outer_atoms_move_out_from_slab_middle_A": [{"Te": 0.14}, {"Rh": -0.21}]}, "ground_state": {"method": "r²SCAN", "program": "dft", "energy_above_hull_meV_per_atom": 0, "magnetic_order": "none"}, "notes_on_the_results": {"notes": ["Another cut of this face gives 0.73 J/m², as the mean of its two sides."]}, "run_times": {"this_property": ["The learned potential PET-OMat, first guess at the structure, which DFT may not use (7 atoms): 9 s on 4 vCPUs (AMD EPYC).", "The learned potential PET-OMat, screening and relaxations of candidate slabs, 3 runs (at most 112 atoms): from 43 s (1 face) to 4.6 min (16 faces) on 16 vCPUs (AMD EPYC), summing to 6.2 min.", "r²SCAN relaxation in a fixed cell, 5 runs (cell with vacuum): from 51 s (21 atoms, 60 k-points, 4 steps) to 2.5 min (42 atoms, 30 k-points, 8 steps) on 16 vCPUs (AMD EPYC), summing to 7.8 min.", "r²SCAN single point, 10 runs: from 26 s (7 atoms, 1,232 k-points) to 97 s (42 atoms, 70 k-points, cell with vacuum) on 16 vCPUs (AMD EPYC), summing to 9.0 min.", "Together these used 6.1 vCPU-hours.", "These runs were for 5 cuts of its faces together."]}}